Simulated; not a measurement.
{"material": "P4₁32 Mo₃Al₂C(100) on P6₃/mmc Hf(10-10)", "family": "joints between two conductors", "design": {"substrate": "Hf", "film": "Mo3Al2C", "fit": 1}, "method": "One abrupt interface between two stoichiometric slabs in vacuum, at 0 K, with the film strained to the substrate. Indices are on the axes of each space group's standard setting. Each crystal was relaxed beforehand in r²SCAN+rVV10 in VASP. The learned potential PET-MAD ranked its faces and endings, and with D3 chose the arrangement, and but for magnetic metals and some other magnets set the film's thinning and inner displacements and each slab's far face, which DFT holds as they are. r²SCAN+rVV10 in our DFT code (PAW, 480 eV, dipole correction) relaxed up to 6 Å on each side of the interface, and the same atoms of each slab alone, for up to three pairs of endings. The values are those of the pair with the highest work of separation less the cost of its two cuts, which is the potential's less what the bare slabs gain in DFT.", "check_against_measurements": {"summary": "The works were compared with published values for 30 pairs. The 6 pairs of solid elements, whose values rest on estimated surface energies, were 0.27 J/m² off (root mean square), but the 24 of a metal on a carbide, nitride or boride, mostly measured as liquid drops and then raised by 28% (the median by which the solid metals' calculated surface energies exceed their liquids' measured surface tensions), were 1.3 J/m² too high on average, and their differences hardly beat predicting none (1.15 against 1.26 J/m²). The work functions of 41 faces, nearly all of elements, were 0.31 eV off, and 0.11 eV too low on average. Works between other compounds, and the distance, are unchecked. About a fifth of the library was added after this comparison: most of its magnets, ordered alloys and semimetals, every crystal of over 24 atoms, and those with Pr, Nd or a noble gas.", "properties": {"work of separation": {"bar": "missed, with an error in a change of 1.18 J/m², against a bar of 0.45 and 1.44 for predicting no change", "least_change_taken_as_resolved": "1.45 J/m²"}, "contact potential": {"bar": "missed, with an error in a change of 0.41 eV, against a bar of 0.30 and 0.82 for predicting no change", "least_change_taken_as_resolved": "0.45 eV"}}}, "warnings": ["Nothing tests how far the two crystals would react in time, or whether this interface could be grown. Other faces, endings or oxygen contents can give very different values."], "substrate": {"formula": "Hf", "space_group": "P6_3/mmc", "lattice_lengths_A": [3.183, 3.183, 5.022], "face": "(10-10)", "cells_in_the_ending": 1, "outer_planes_before_relaxing": "Hf, Hf at 0.9 Å, Hf at 2.8 Å", "bare_work_function_eV": 3.94}, "film": {"formula": "Mo3Al2C", "space_group": "P4_132", "lattice_lengths_A": [6.846, 6.846, 6.846], "face": "(100)", "cells_in_the_ending": 1, "outer_planes_before_relaxing": "MoC, MoAl at 0.5 Å, MoAl at 1.3 Å, MoC at 1.7 Å", "on_the_relaxed_bare_face": "each element's outermost atom lies at a depth of 0.0 Å for C, 0.1 Å for Al and 0.2 Å for Mo", "note": "The lattice lengths are the unstrained crystal's, and the bare levels the strained film's.", "bare_work_function_eV": 4.3}, "fit": "2 cells of Mo₃Al₂C(100) on 6 of Hf(10-10), with [01-1] along [1-210], in 95.9 Å² and 144 atoms; the film is strained by +3.7% and −1.4% in the plane and −1.0% along its normal", "values": {"work_of_separation_J_per_m2": 5.08, "shortest_distance_across_A": 2.18, "contact_potential_eV": 0.36}, "standard_errors": {}, "definitions": {"work_of_separation_J_per_m2": "The energy to part the interface into two relaxed slabs, with the film still strained.", "shortest_distance_across_A": "The shortest distance between an atom of the substrate and one of the film.", "contact_potential_eV": "The film's work function less the substrate's, on the bare faces that join."}, "search": ["the learned potential PET-MAD, with D3's dispersion, relaxed 30 placings of 3 pairs of endings, and has a work of separation of 5.19 J/m² for this one", "Hf ends, before relaxing and in one cell of its face, in Hf, Hf at 0.9 Å, Hf at 2.8 Å", "Mo₃Al₂C ends, before relaxing and in one cell of its face, in MoC, MoAl at 0.5 Å, MoAl at 1.3 Å, MoC at 1.7 Å", "Mo₃Al₂C is chiral, and the search may have laid it in either hand"], "other_endings": ["in the same DFT with Mo₃Al₂C ending in MoAl, MoC at 0.5 Å, MoAl at 1.0 Å, MoAl at 1.8 Å, which ranks 0.38 J/m² behind: contact potential +0.41 eV and work of separation 4.62 J/m², with a bare work function of 4.35 eV for Mo₃Al₂C and C–Hf nearest across (its joined cell's furthest atom, of Hf, moved 0.69 Å)", "in the same DFT with Mo₃Al₂C ending in MoAl, MoAl at 0.9 Å, MoC at 1.3 Å, MoAl at 1.8 Å, which ranks 1.03 J/m² behind: contact potential +0.37 eV and work of separation 4.07 J/m², with a bare work function of 4.31 eV for Mo₃Al₂C and C–Hf nearest across (its joined cell's furthest atom, of Hf, moved 1.08 Å)"], "bonding": "shortest distance across 2.18 Å (C–Hf, the film's atom first); contacts within 1.17 times their covalent radii and 0.7 Å of both atoms' shortest: C–Hf 7.3 per nm² at 2.18–2.65 Å, Mo–Hf 15.6 per nm² at 2.62–3.37 Å, Al–Hf 10.4 per nm² at 2.74–2.99 Å", "structure": {"cell_A": [[9.548, 0.0, 0.0], [0.0, 10.044, 0.0], [0.0, 0.0, 38.4]], "symbols": "Hf Hf Hf Hf Hf Hf Hf Hf Hf Hf Hf Hf Hf Hf Hf Hf Hf Hf Hf Hf Hf Hf Hf Hf Hf Hf Hf Hf Hf Hf Hf Hf Hf Hf Hf Hf Hf Hf Hf Hf Hf Hf Hf Hf Hf Hf Hf Hf Hf Hf Hf Hf Hf Hf Hf Hf Hf Hf Hf Hf Al Mo Mo Al Mo C Al Mo Mo Al Mo C Al Mo Mo Al Mo C Al Mo Mo Al Mo C Al Mo Mo Al Mo C Al Mo Mo Al Mo C Al Mo Mo Al Mo C Al Mo Mo Al Mo C Al Mo Mo Al Mo C Al Mo Mo Al Mo C Al Mo Mo Al Mo C Al Mo Mo Al Mo C Al Mo Mo Al Mo C Al Mo Mo Al Mo C", "substrate_atoms": 60, "positions_from_the_learned_potential_A": [[3.17, 3.77, 7.08], [1.58, 1.26, 7.97], [1.58, 3.77, 9.74], [9.54, 1.26, 10.69], [3.18, 3.77, 12.52], [1.59, 1.26, 13.44], [1.57, 3.76, 15.26], [9.35, 1.29, 16.19], [3.01, 3.83, 17.83], [1.35, 1.37, 18.51], [3.17, 8.79, 7.08], [1.58, 6.28, 7.97], [1.58, 8.79, 9.74], [9.54, 6.28, 10.69], [3.18, 8.79, 12.52], [1.59, 6.28, 13.44], [1.61, 8.82, 15.27], [0.09, 6.24, 16.38], [3.57, 8.87, 18.49], [1.84, 6.12, 19.28], [6.35, 3.77, 7.08], [4.76, 1.26, 7.97], [4.76, 3.77, 9.74], [3.17, 1.26, 10.69], [6.37, 3.77, 12.52], [4.77, 1.26, 13.44], [4.71, 3.8, 15.23], [3.27, 1.19, 16.22], [6.14, 3.73, 17.99], [4.41, 1.61, 19.23], [6.35, 8.79, 7.08], [4.76, 6.28, 7.97], [4.76, 8.79, 9.74], [3.17, 6.28, 10.69], [6.37, 8.79, 12.52], [4.77, 6.28, 13.44], [4.84, 8.75, 15.21], [3.21, 6.41, 16.31], [6.5, 8.76, 17.68], [5.03, 6.36, 18.9], [9.53, 3.77, 7.08], [7.94, 1.26, 7.97], [7.95, 3.77, 9.74], [6.36, 1.26, 10.69], [9.55, 3.77, 12.52], [7.96, 1.26, 13.44], [7.93, 3.78, 15.31], [6.29, 1.28, 16.12], [9.11, 3.84, 18.59], [7.65, 1.07, 18.95], [9.53, 8.79, 7.08], [7.94, 6.28, 7.97], [7.95, 8.79, 9.74], [6.36, 6.28, 10.69], [9.55, 8.79, 12.52], [7.96, 6.28, 13.44], [8.06, 8.76, 15.26], [6.46, 6.23, 16.13], [0.57, 8.72, 18.11], [8.24, 6.74, 19.16], [6.8, 6.35, 31.32], [2.96, 3.8, 31.08], [0.22, 6.12, 30.59], [7.87, 1.68, 30.7], [0.63, 3.18, 29.92], [4.84, 3.08, 30.35], [7.69, 4.29, 30.01], [5.0, 5.04, 29.63], [7.99, 7.47, 28.95], [7.03, 0.1, 28.87], [5.91, 2.67, 28.47], [6.01, 6.77, 28.61], [9.37, 5.08, 28.12], [8.71, 2.08, 27.91], [6.66, 5.28, 27.34], [4.04, 4.36, 27.16], [6.3, 8.15, 26.81], [7.16, 3.15, 26.86], [8.84, 6.91, 26.41], [6.74, 1.02, 26.24], [8.64, 4.01, 25.66], [4.7, 6.2, 25.52], [5.92, 3.61, 25.14], [1.14, 4.43, 25.13], [7.07, 6.19, 24.72], [3.17, 3.99, 24.58], [0.25, 6.03, 23.97], [7.76, 1.9, 23.82], [0.74, 3.13, 23.49], [4.73, 3.17, 23.41], [7.78, 4.36, 23.07], [5.12, 5.29, 22.87], [7.74, 7.11, 22.26], [7.13, 0.13, 22.14], [5.98, 2.64, 21.8], [5.64, 6.72, 21.42], [9.47, 5.14, 21.25], [8.69, 2.37, 21.24], [6.87, 4.92, 20.63], [4.16, 4.17, 20.4], [6.29, 8.42, 20.36], [7.18, 3.0, 19.82], [2.03, 1.33, 31.32], [7.74, 8.82, 31.08], [5.0, 1.1, 30.59], [3.1, 6.7, 30.7], [5.41, 8.2, 29.92], [0.06, 8.11, 30.35], [2.91, 9.31, 30.01], [0.22, 0.02, 29.63], [3.22, 2.45, 28.95], [2.26, 5.12, 28.87], [1.14, 7.69, 28.47], [1.24, 1.75, 28.61], [4.59, 0.05, 28.12], [3.94, 7.11, 27.91], [1.89, 0.25, 27.34], [8.81, 9.39, 27.16], [1.53, 3.13, 26.81], [2.39, 8.17, 26.86], [4.07, 1.89, 26.41], [1.96, 6.04, 26.24], [3.87, 9.04, 25.66], [9.47, 1.18, 25.52], [1.11, 8.6, 25.12], [5.88, 9.39, 25.1], [2.32, 1.19, 24.76], [7.89, 9.03, 24.58], [5.07, 1.04, 24.02], [2.95, 6.89, 23.81], [5.47, 8.13, 23.39], [9.32, 8.17, 23.37], [2.94, 9.37, 23.13], [0.35, 0.26, 22.98], [3.2, 2.18, 22.29], [2.36, 5.12, 22.09], [1.03, 7.62, 21.82], [1.11, 1.8, 21.81], [4.65, 0.06, 21.45], [3.68, 7.52, 21.25], [2.03, 0.09, 20.76], [8.91, 9.24, 20.6], [1.68, 3.2, 20.4], [2.04, 8.2, 19.96]], "relaxed_positions_A": [[3.17, 3.77, 7.08], [1.58, 1.26, 7.97], [1.58, 3.77, 9.74], [9.54, 1.26, 10.69], [3.18, 3.77, 12.52], [1.59, 1.26, 13.44], [1.55, 3.75, 15.29], [9.34, 1.31, 16.22], [3.0, 3.78, 17.82], [1.35, 1.36, 18.52], [3.17, 8.79, 7.08], [1.58, 6.28, 7.97], [1.58, 8.79, 9.74], [9.54, 6.28, 10.69], [3.18, 8.79, 12.52], [1.59, 6.28, 13.44], [1.59, 8.81, 15.28], [0.07, 6.26, 16.37], [3.59, 8.87, 18.49], [1.86, 6.11, 19.27], [6.35, 3.77, 7.08], [4.76, 1.26, 7.97], [4.76, 3.77, 9.74], [3.17, 1.26, 10.69], [6.37, 3.77, 12.52], [4.77, 1.26, 13.44], [4.7, 3.8, 15.24], [3.23, 1.18, 16.19], [6.12, 3.73, 18.07], [4.41, 1.57, 19.19], [6.35, 8.79, 7.08], [4.76, 6.28, 7.97], [4.76, 8.79, 9.74], [3.17, 6.28, 10.69], [6.37, 8.79, 12.52], [4.77, 6.28, 13.44], [4.85, 8.74, 15.22], [3.2, 6.42, 16.33], [6.52, 8.76, 17.7], [5.04, 6.4, 18.98], [9.53, 3.77, 7.08], [7.94, 1.26, 7.97], [7.95, 3.77, 9.74], [6.36, 1.26, 10.69], [9.55, 3.77, 12.52], [7.96, 1.26, 13.44], [7.9, 3.78, 15.32], [6.26, 1.31, 16.16], [9.13, 3.84, 18.58], [7.65, 1.14, 18.94], [9.53, 8.79, 7.08], [7.94, 6.28, 7.97], [7.95, 8.79, 9.74], [6.36, 6.28, 10.69], [9.55, 8.79, 12.52], [7.96, 6.28, 13.44], [8.04, 8.76, 15.26], [6.43, 6.23, 16.17], [0.6, 8.69, 18.15], [8.24, 6.74, 19.17], [6.82, 6.36, 31.37], [2.98, 3.81, 31.13], [0.24, 6.13, 30.64], [7.89, 1.7, 30.75], [0.65, 3.2, 29.97], [4.86, 3.1, 30.4], [7.71, 4.3, 30.06], [5.02, 5.06, 29.68], [8.01, 7.48, 29.0], [7.05, 0.11, 28.92], [5.93, 2.68, 28.52], [6.03, 6.78, 28.66], [9.39, 5.09, 28.17], [8.73, 2.1, 27.96], [6.68, 5.29, 27.39], [4.06, 4.38, 27.21], [6.32, 8.16, 26.86], [7.18, 3.16, 26.91], [8.86, 6.93, 26.46], [6.76, 1.04, 26.29], [8.66, 4.03, 25.7], [4.72, 6.22, 25.57], [5.93, 3.65, 25.22], [1.19, 4.44, 25.15], [7.09, 6.19, 24.75], [3.22, 3.93, 24.6], [0.25, 6.06, 24.0], [7.75, 1.91, 23.86], [0.76, 3.11, 23.55], [4.87, 3.18, 23.43], [7.83, 4.36, 23.11], [5.14, 5.28, 22.83], [7.8, 7.17, 22.3], [7.13, 0.12, 22.17], [6.03, 2.6, 21.68], [5.71, 6.82, 21.51], [9.49, 5.14, 21.24], [8.72, 2.38, 21.3], [6.89, 4.97, 20.71], [4.16, 4.14, 20.38], [6.27, 8.47, 20.34], [7.32, 3.1, 19.85], [2.05, 1.34, 31.37], [7.76, 8.83, 31.13], [5.02, 1.11, 30.64], [3.12, 6.72, 30.75], [5.43, 8.22, 29.97], [0.08, 8.12, 30.4], [2.93, 9.32, 30.06], [0.24, 0.03, 29.68], [3.24, 2.46, 29.0], [2.27, 5.13, 28.92], [1.16, 7.7, 28.52], [1.26, 1.76, 28.66], [4.61, 0.07, 28.17], [3.96, 7.12, 27.96], [1.91, 0.27, 27.39], [8.83, 9.4, 27.21], [1.55, 3.14, 26.86], [2.41, 8.19, 26.91], [4.08, 1.9, 26.46], [1.98, 6.06, 26.29], [3.89, 9.05, 25.7], [9.49, 1.2, 25.57], [1.13, 8.6, 25.18], [5.91, 9.43, 25.12], [2.33, 1.19, 24.78], [7.94, 8.97, 24.67], [5.01, 1.12, 24.06], [2.98, 6.88, 23.84], [5.49, 8.18, 23.43], [9.44, 8.12, 23.43], [2.94, 9.35, 23.17], [0.28, 0.19, 23.0], [3.28, 2.28, 22.28], [2.39, 5.11, 22.1], [1.0, 7.6, 21.7], [1.18, 1.79, 21.91], [4.63, 0.08, 21.48], [3.68, 7.53, 21.29], [2.02, 0.11, 20.81], [8.89, 9.28, 20.58], [1.68, 3.18, 20.38], [2.11, 8.21, 19.96]], "largest_force_eV_per_A": 0.036}, "run_times": ["structure search with the learned potential PET-MAD and D3 (144 atoms): 339 s on 16 vCPUs (AMD EPYC).", "r²SCAN+rVV10 relaxation of a slab in our DFT code, 7 runs (60 to 144 atoms): 110 to 1,560 s each on 16 vCPUs (Intel Xeon).", "r²SCAN+rVV10 single point of a slab in our DFT code, 7 runs (60 to 144 atoms): 107 to 722 s each on 16 vCPUs (AMD EPYC, Intel Xeon)."]}